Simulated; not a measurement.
{"formula": "BaRhIn2", "space_group": "Cmcm", "property": "surface energy and work function", "of": {"face": "(1 0 0)", "termination": "BaRhIn2, with BaRhIn2 at 2.26 Å beneath it as cut"}, "method": {"name": "r²SCAN on a slab", "program": "dft", "known_error": "In our r²SCAN tests, work functions were 0.2 eV too low on average and up to 0.7 (37 faces of 16 crystals), and five elements' mean surface energies within 21% of measurement; compounds' are untested."}, "notes": ["The surface stress is rough: in our test on one face of a metal, it went from 0.8 to 1.9 N/m with the mesh and the thickness.", "The cut breaks 17.3 Ba–In (3.61 to 3.71 Å), 8.6 Rh–In (2.80 Å), 4.3 Ba–Rh (3.53 Å) and 4.3 In–In (3.08 Å) bonds per nm², for the two new faces together.", "The slab is bare and stoichiometric. A learned potential (PET-OMat) chose its cut and starting positions, from which r²SCAN relaxed it. A reconstruction may have been missed, and no other thickness was tried."], "values": {"surface_energy_J_per_m2": 0.92, "work_function_eV": 3.4, "tensile_surface_stress_averaged_over_directions_N_per_m": 0.6, "outer_atoms_move_out_from_slab_middle_A": {"Ba": 0.07, "Rh": -0.28, "In": -0.03}}, "structure": {"cell": {"a": 4.514, "b": 11.519, "c": 8.041}, "sites": [["Ba", "4c", 0, 0.0491, 0.25], ["Rh", "4c", 0, 0.7852, 0.25], ["In", "8f", 0, 0.3321, 0.0555]], "relaxed_in": "r²SCAN", "starting_structure": "a calculated one from the Materials Project", "slab": {"atoms": 40, "thickness_A": 11.3, "surface_cell": {"a": 8.04, "b": 11.52, "gamma": 90.0}}}, "ground_state": {"method": "r²SCAN", "program": "dft", "energy_above_hull_meV_per_atom": 0, "magnetic_order": "none"}, "run_times": {"this_property": ["The learned potential PET-OMat, first guess at the structure, which DFT may not use (8 atoms): 10 s on 4 vCPUs (AMD EPYC).", "The learned potential PET-OMat, screening and relaxations of candidate slabs, 3 runs (at most 112 atoms): from 25 s (1 face) to 2.0 min (13 faces) on 16 vCPUs, summing to 3.0 min.", "r²SCAN relaxation in a fixed cell, 3 runs (cell with vacuum): from 28 s (16 atoms, 64 k-points, 5 steps) to 61 s (40 atoms, 20 k-points, 5 steps) on 16 vCPUs (AMD EPYC), summing to 2.2 min.", "r²SCAN single point, 6 runs: from 15 s (8 atoms, 1,008 k-points) to 56 s (40 atoms, 35 k-points, cell with vacuum) on 16 vCPUs (AMD EPYC), summing to 3.2 min.", "Together these used 2.3 vCPU-hours.", "These runs were for 3 cuts of its faces together."]}}